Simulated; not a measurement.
{"formula": "CuPtAsS2", "space_group": "Cmc2_1", "property": "relaxed structure and formation energy", "method": {"name": "r²SCAN", "program": "dft", "known_error": "On compounds other than oxides and halides in our tests, it missed measured formation enthalpies by 0.06 eV per atom and volumes by 1.6% on average."}, "notes": ["A learned potential took the relaxation's first steps, and DFT finished it. No distortion of lower symmetry was looked for, except any that an order of spins or orbitals brings, so the crystal may be unstable against one.", "The values with spin–orbit coupling rest on a further run, with no atom moved. All the others leave it out.", "The hull is built from a list of measured and predicted phases of these elements, in the same method. Most of those were relaxed by a learned potential and then loosely by DFT, which in a few left the potential's cell as it was.", "In our tests the cohesive energies of 22 transition metals missed by 0.4 eV per atom on average, and a compound carries its elements' errors in proportion.", "A label such as S1 counts that element's sites, in the structure's order.", "Our list of phases has no other structure of this formula, so none was compared.", "r²SCAN puts Cu's and Ag's filled d levels too high, so such a compound's gap is typically 0.6 to 1.1 eV too narrow, and can close."], "caution": "Some of these results are doubtful; see the notes after them.", "structure": {"cell": {"a": 3.767, "b": 15.83, "c": 5.87}, "sites": [["Cu", "4a", 0, 0.0514, 0], ["Pt", "4a", 0, 0.3236, -0.013], ["As", "4a", 0, 0.2673, 0.5964], ["S", "4a", 0, 0.0822, 0.3752], ["S", "4a", 0, 0.383, 0.3662]], "relaxed_in": "r²SCAN", "before_relaxation": {"source": "a measured one from the Crystallography Open Database", "space_group": "Cmc2_1", "cell": {"a": 3.756, "b": 15.876, "c": 5.852}, "sites": [["Cu", "4a", 0, 0.046, 0], ["Pt", "4a", 0, 0.32, 0.001], ["As", "4a", 0, 0.27, 0.618], ["S", "4a", 0, 0.084, 0.401], ["S", "4a", 0, 0.384, 0.401]]}}, "values": {"formation_energy_eV_per_atom": -0.48, "energy_above_hull_meV_per_atom": 0, "cohesive_energy_eV_per_atom": 4.15, "band_gap_eV": 0.0, "states_at_fermi_level_per_eV_per_atom": 0.04, "unenhanced_sommerfeld_coefficient_mJ_per_K2_per_mol_of_atoms": 0.08, "density_g_per_cm3": 7.55, "volume_Å3_per_atom": 17.5, "magnetic_order": "none", "formation_energy_with_spin_orbit_eV_per_atom": -0.477, "band_gap_with_spin_orbit_eV": 0.0, "states_at_fermi_level_with_spin_orbit_per_eV_per_atom": 0.03, "dimensions_of_bonding": 3, "is_polar": true, "nearest_neighbours_Å": {"Cu–S": 2.24, "As–S": 2.28, "Pt–S": 2.42}, "neighbours": {"Cu": "4 S (1 at 2.24, 1 at 2.26 and 2 at 2.29 Å) [CuS₄ tetrahedron, angles 104 to 122°]", "Pt": "3 S (1 at 2.42 and 2 at 2.49 Å) and 3 As at 2.46 Å [PtS₃As₃ octahedron, angles 81 to 100°]", "As": "1 S at 2.28 Å and 3 Pt at 2.46 Å", "S1": "2 Cu at 2.24 and 2.26 Å (97° apart) and 2 Pt at 2.49 Å", "S2": "1 As at 2.28 Å, 2 Cu at 2.29 Å and 1 Pt at 2.42 Å"}, "shortest_distances_of_other_pairs_Å": {"Cu–Cu": 3.36, "Pt–Pt": 3.77, "Cu–Pt": 3.95}, "lowest_mixture_of_other_formulas": [{"formula": "CuPt2S4", "space_group": "P2/m", "share_of_atoms": 0.408, "formation_energy_eV_per_atom": -0.44, "structure_is_from": "the Materials Project"}, {"formula": "PtAs2", "space_group": "Pa-3", "share_of_atoms": 0.25, "formation_energy_eV_per_atom": -0.592, "structure_is_from": "the Materials Project"}, {"formula": "Cu9As4S12", "space_group": "R3", "share_of_atoms": 0.208, "formation_energy_eV_per_atom": -0.323, "structure_is_by_analogy": true}, {"formula": "CuS", "space_group": "R-3m", "share_of_atoms": 0.133, "formation_energy_eV_per_atom": -0.293, "structure_is_from": "our own calculations"}], "energy_above_that_mixture_meV_per_atom": -46}, "measured": ["Measured at an unlisted temperature: a = 3.756 Å, b = 15.876 Å and c = 5.852 Å (Kexue Tongbao 27, 62, 1982; COD 9017531). The relaxed volume is 0.3% larger. In the measured cell, the relaxed fractional coordinates put every atom within 0.15 Å of its measured place.", "Measured on CuPtAsS2 (daomanite, Ama2): density 7.57 g/cm³.", "Measured: volume 17.45 Å³/atom (diffraction)."], "notes_on_the_results": {"notes": ["The states at the Fermi level are averaged over about 0.1 eV. Its bands overlap so little that this average may be what gives it most of them, so they and the Sommerfeld coefficient are only rough.", "The formation energy is relative to fcc Cu, fcc Pt, black As (not its usual form) and orthorhombic S₈.", "The CuS in the mixture lies 8 meV per atom below a measured form, which is in space group P6_3/mmc (COD 9009723).", "The relaxed crystal is itself among the listed phases, one from the Materials Project, and the Materials Project or the COD lists a sample in its space group.", "No lower state came from starting with parallel spins.", "It has no gap, as the valence and conduction bands overlap, by at least 0.12 eV.", "With spin–orbit coupling it has no gap, as the valence and conduction bands overlap by at least 0.13 eV. Without it there is none, as they overlap by at least 0.12 eV. The two overlaps come from different k-points, so a change in them needn't all be the coupling's."]}, "run_times": {"relaxation_and_ground_state": ["r²SCAN single point, 5 runs (10 atoms): from 13 s (200 k-points, light settings) to 67 s (200 k-points, spin-polarised, light settings) on 4 vCPUs (AMD EPYC), summing to 2.6 min.", "r²SCAN relaxation (10 atoms, 240 k-points, 5 steps): 23 s on 16 vCPUs (AMD EPYC).", "r²SCAN single point with band energies, 2 runs (10 atoms, 288 k-points): 30 s (bands at 235 k-points) and 86 s (bands at 724 k-points) on 16 vCPUs (Intel Xeon).", "r²SCAN single point with band energies, 2 runs (10 atoms, 288 k-points): 19 s (bands at 22 k-points) and 26 s (bands at 18 k-points) on 4 vCPUs (AMD EPYC).", "r²SCAN single point with density of states (10 atoms, 135 k-points, 1,080-point k-mesh for the density of states): 52 s on 4 vCPUs (Intel Xeon Platinum 8488C).", "r²SCAN+SOC single point with density of states (10 atoms, 135 k-points, 1,080-point k-mesh for the density of states): 2.6 min on 16 vCPUs (Intel Xeon).", "r²SCAN+SOC single point with band energies (10 atoms, 135 k-points, bands at 13 k-points): 83 s on 16 vCPUs (Intel Xeon).", "Together these used 2.0 vCPU-hours."]}}